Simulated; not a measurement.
{"material": "amorphous SiO₂/largely crystalline HfO₂ with an oxide layer of 75% Ba and 25% Pb", "family": "dipole layers between amorphous silica and largely crystalline hafnia", "design": {"dopant": "Pb", "codopant": "Ba", "share": 75}, "added_cations_1e14_per_cm2": {"Ba": 5.44, "Pb": 1.81}, "method": "Learned potentials made this structure. NEP89 quenched the two films, and PET-MAD relaxed them, and then, with every mass set to 25 u, melted the middle of the stack at 5000 K, held it at 3200 K for 4.5 ps, cooled it to 1400 K in 9 ps and then to 100 K, and relaxed it. r²SCAN at 500 eV (PAW, Γ point, dipole correction) then relaxed it for up to 12 steps, towards 0.12 eV/Å. Atoms tagged 0 stayed where the potentials put them, and those tagged 2 moved as one body. The undoped stacks' and crystalline oxides' values were calculated beforehand in the DFT code, with the same PAW files. A threshold shift is the vacuum step of a blank, which is the same stack with a layer of HfO₂, less this stack's.", "check_against_measurements": "This method missed its check: for six elements, differences between mean shifts were 0.32 V off, where 0.25 was allowed and predicting no change gives 0.44. That supports a large change's direction, and not its size. The other quantities are unchecked. No measured shift was compared for Ba. No measured shift was compared for Pb.", "limits": "There is no silicon channel, gate metal or fixed charge, and the layer was put at the interface by hand. The potentials have no explicit long-range electrostatics. PET-MAD's energies favour large dipoles more than r²SCAN's do, so it probably exaggerates differences between layers. The slab's free faces can set its gap. The melt's height is fixed by an assumed volume for each oxide, which the added thickness mostly repeats.", "note": "This is one small glass. Its step scatters from glass to glass by 0.6 to 1.2 V, depending on the layer, so only the mean of many is a prediction. A state's shares are as the DFT code divides it among the atoms, and another division would give other shares.", "zero_of_the_shifts": "The blank only adds HfO₂ to HfO₂, which should shift nothing, yet its vacuum step lies 0.26 ± 0.05 V from that of the stack with no layer, for an unknown cause. So the zero of these shifts is unsure by about that much, and those from the blank were mostly more negative than the measured ones.", "threshold_shift_of_all_cells_V": {"mean": -1.368, "standard_error": 0.085, "cells": 128, "mean_from_the_stack_with_no_layer": -1.103}, "r2SCAN": {"vacuum_step_hafnia_less_silica_eV": -0.906, "slab_gap_eV": 3.946, "highest_filled_state_shares": {"O": 0.95, "Si": 0.0, "Hf": 0.05, "Pb": 0.0, "Ba": 0.0}, "lowest_empty_state_shares": {"O": 0.42, "Si": 0.01, "Hf": 0.05, "Pb": 0.43, "Ba": 0.09}, "threshold_shift_V": -0.092, "largest_force_left_eV_per_angstrom": 0.091, "dopants": {"Ba": {"effective_coordination_number": 5.75, "oxygen_bond_angstrom": 2.701, "share_of_its_oxygens_on_Si": 0.42, "share_of_its_oxygens_on_Hf": 0.58}, "Pb": {"effective_coordination_number": 3.56, "oxygen_bond_angstrom": 2.383, "share_of_its_oxygens_on_Si": 0.12, "share_of_its_oxygens_on_Hf": 0.88}}, "Si_O_Si_bridges": 46, "oxygens_on_one_Si": 5, "O_O_bonds": 0}, "structure_from_the_learned_potentials": {"cell_angstrom": [10.5, 10.5, 30.0], "elements": "O O Si Si Si Si O Si O O O Si O O O O O O O O Si Si Si Si O O O O O O O Si O O O O O O Si O Si O O O Si Si Si Si O O Si Si Si O O O Si O O O O O O Si Si Si O O O O O O Hf O O O Hf O Hf O O Hf Hf O Hf O O O O Hf O Hf Hf O O O O O O O O O O O O O O O O Hf O O Hf Hf O Hf O O O O Hf Hf Hf O Hf Hf Hf Hf O O O O O O Hf O O O O Hf Hf O O Hf Pb O Ba Pb O Ba O O O O O Ba O Ba Ba Ba", "tags": "0100001111100111010100100100001000100110110110111110111110110001001100001121112222212221222111221122212121111112122221121212122112112221121121211111111111111111", "positions_angstrom": [[1.488, 1.186, 7.077], [3.919, 1.503, 10.108], [5.208, 3.607, 6.422], [2.001, 6.512, 8.642], [0.108, 1.765, 7.772], [2.524, 10.424, 6.852], [0.407, 3.916, 11.183], [8.43, 1.098, 11.875], [4.538, 5.273, 10.082], [2.113, 7.631, 14.646], [7.299, 2.273, 12.143], [10.142, 4.735, 8.072], [2.964, 9.984, 8.37], [10.17, 8.812, 9.811], [3.63, 8.616, 12.815], [8.234, 10.411, 12.981], [0.076, 7.246, 5.278], [7.914, 7.839, 13.76], [6.92, 10.474, 6.29], [4.537, 9.453, 10.346], [5.449, 0.636, 6.624], [6.545, 5.991, 6.563], [4.494, 5.358, 11.747], [3.738, 6.014, 6.286], [5.057, 3.62, 8.038], [6.671, 3.828, 10.068], [7.717, 6.801, 5.807], [5.443, 2.107, 5.945], [2.614, 6.814, 5.454], [1.752, 9.341, 5.92], [1.901, 7.264, 10.086], [5.653, 4.68, 9.101], [9.348, 0.839, 7.263], [1.266, 7.563, 7.646], [7.978, 8.473, 11.097], [9.539, 5.99, 7.251], [3.376, 6.123, 7.871], [6.018, 9.353, 12.522], [9.681, 4.929, 10.856], [9.103, 8.836, 6.393], [4.831, 8.555, 11.685], [0.252, 1.835, 9.407], [10.342, 3.314, 7.292], [9.912, 1.7, 12.017], [7.037, 3.852, 11.633], [9.23, 7.217, 6.207], [3.461, 2.183, 11.522], [7.583, 8.878, 12.629], [5.219, 7.008, 11.581], [9.179, 4.568, 9.363], [0.474, 2.319, 10.944], [4.172, 0.146, 9.249], [3.495, 7.299, 13.864], [8.46, 4.614, 11.885], [10.147, 6.438, 11.122], [0.678, 8.528, 12.236], [0.524, 7.824, 10.834], [7.96, 9.428, 8.487], [1.851, 1.771, 11.545], [8.397, 0.429, 10.419], [6.523, 4.466, 5.996], [3.907, 4.44, 5.858], [3.986, 0.092, 6.104], [8.649, 9.382, 9.933], [1.427, 7.761, 6.03], [8.323, 10.082, 7.061], [3.603, 3.767, 11.714], [3.416, 5.937, 12.902], [5.176, 6.732, 6.096], [1.083, 5.178, 8.682], [6.45, 5.825, 8.214], [5.37, 0.556, 8.243], [5.815, 4.498, 18.991], [5.849, 5.353, 20.998], [7.514, 4.253, 22.9], [6.204, 1.309, 17.16], [4.331, 2.127, 17.421], [9.301, 5.734, 21.027], [7.515, 8.034, 24.279], [0.519, 6.787, 22.697], [4.014, 4.258, 22.909], [5.765, 5.369, 23.183], [4.012, 8.036, 24.284], [8.779, 8.09, 19.641], [5.765, 0.125, 23.191], [0.514, 4.257, 22.909], [9.264, 1.488, 24.672], [5.279, 3.943, 17.152], [2.263, 1.492, 24.679], [4.014, 2.788, 24.303], [5.764, 1.49, 24.669], [0.658, 6.585, 20.43], [8.118, 1.896, 17.733], [1.961, 2.568, 20.549], [2.264, 9.185, 24.716], [2.264, 3.937, 24.722], [0.771, 4.846, 15.802], [8.537, 10.462, 17.82], [9.261, 3.933, 24.721], [0.517, 9.511, 22.899], [4.007, 1.539, 22.716], [5.887, 7.932, 20.72], [2.263, 6.742, 24.662], [2.259, 0.109, 20.968], [7.513, 1.535, 22.714], [1.087, 2.04, 15.188], [0.855, 5.194, 18.995], [2.39, 3.208, 17.609], [0.971, 7.835, 18.735], [7.525, 6.778, 20.508], [3.726, 0.511, 18.758], [4.002, 6.787, 22.698], [9.73, 8.856, 18.08], [0.516, 8.035, 24.284], [5.766, 9.181, 24.711], [2.264, 0.131, 23.197], [7.514, 9.508, 22.893], [0.76, 10.334, 18.673], [9.363, 7.838, 16.509], [4.013, 9.512, 22.899], [2.394, 9.28, 19.358], [0.514, 2.788, 24.304], [3.909, 1.397, 20.636], [9.266, 6.738, 24.651], [0.468, 1.187, 20.135], [9.264, 5.368, 23.183], [2.264, 5.375, 23.188], [4.145, 6.959, 20.55], [5.566, 0.446, 21.042], [5.767, 3.934, 24.722], [4.396, 2.998, 19.546], [2.326, 7.94, 20.846], [5.762, 6.74, 24.65], [0.516, 1.54, 22.716], [7.514, 2.786, 24.3], [2.289, 5.456, 21.09], [9.352, 0.534, 21.006], [9.263, 9.178, 24.709], [3.963, 5.532, 19.076], [0.425, 3.155, 16.64], [9.266, 0.125, 23.192], [7.228, 2.999, 19.219], [7.513, 6.781, 22.695], [2.451, 4.119, 19.463], [2.844, 3.256, 14.461], [4.647, 7.116, 14.981], [1.71, 10.36, 13.654], [8.534, 2.875, 21.021], [5.872, 4.612, 12.453], [5.932, 0.918, 14.38], [3.951, 8.19, 18.811], [3.855, 1.579, 15.635], [6.988, 6.077, 18.656], [3.951, 1.44, 12.865], [10.06, 2.318, 18.68], [6.915, 6.51, 15.818], [8.911, 2.884, 16.285], [6.197, 9.691, 18.951], [2.545, 6.43, 16.908], [10.3, 6.724, 14.145]]}, "structure_after_r2SCAN": {"cell_angstrom": [10.5, 10.5, 30.0], "elements": "O O Si Si Si Si O Si O O O Si O O O O O O O O Si Si Si Si O O O O O O O Si O O O O O O Si O Si O O O Si Si Si Si O O Si Si Si O O O Si O O O O O O Si Si Si O O O O O O Hf O O O Hf O Hf O O Hf Hf O Hf O O O O Hf O Hf Hf O O O O O O O O O O O O O O O O Hf O O Hf Hf O Hf O O O O Hf Hf Hf O Hf Hf Hf Hf O O O O O O Hf O O O O Hf Hf O O Hf Pb O Ba Pb O Ba O O O O O Ba O Ba Ba Ba", "tags": "0100001111100111010100100100001000100110110110111110111110110001001100001121112222212221222111221122212121111112122221121212122112112221121121211111111111111111", "positions_angstrom": [[1.488, 1.186, 7.077], [3.884, 1.523, 10.05], [5.208, 3.607, 6.422], [2.001, 6.512, 8.642], [0.108, 1.765, 7.772], [2.524, 10.424, 6.852], [0.406, 3.936, 11.156], [8.441, 1.104, 11.857], [4.534, 5.27, 10.073], [2.09, 7.606, 14.584], [7.311, 2.282, 12.116], [10.142, 4.735, 8.072], [2.964, 9.984, 8.37], [10.194, 8.838, 9.77], [3.639, 8.596, 12.787], [8.231, 10.409, 12.948], [0.076, 7.246, 5.278], [7.893, 7.811, 13.692], [6.92, 10.474, 6.29], [4.542, 9.457, 10.335], [5.449, 0.636, 6.624], [6.545, 5.991, 6.563], [4.503, 5.35, 11.739], [3.738, 6.014, 6.286], [5.057, 3.62, 8.038], [6.677, 3.834, 10.062], [7.717, 6.801, 5.807], [5.443, 2.107, 5.945], [2.614, 6.814, 5.454], [1.752, 9.341, 5.92], [1.915, 7.272, 10.078], [5.653, 4.68, 9.101], [9.348, 0.839, 7.263], [1.266, 7.563, 7.646], [8.0, 8.477, 11.065], [9.539, 5.99, 7.251], [3.376, 6.123, 7.871], [6.022, 9.35, 12.48], [9.677, 4.942, 10.831], [9.103, 8.836, 6.393], [4.834, 8.545, 11.662], [0.259, 1.835, 9.404], [10.342, 3.314, 7.292], [9.911, 1.724, 12.002], [7.049, 3.861, 11.624], [9.23, 7.217, 6.207], [3.47, 2.183, 11.482], [7.584, 8.877, 12.589], [5.226, 6.999, 11.556], [9.164, 4.563, 9.348], [0.479, 2.334, 10.937], [4.172, 0.146, 9.249], [3.486, 7.286, 13.826], [8.467, 4.632, 11.877], [10.138, 6.456, 11.054], [0.669, 8.531, 12.2], [0.529, 7.84, 10.796], [7.96, 9.428, 8.487], [1.854, 1.81, 11.55], [8.421, 0.442, 10.396], [6.523, 4.466, 5.996], [3.907, 4.44, 5.858], [3.986, 0.092, 6.104], [8.67, 9.395, 9.917], [1.427, 7.761, 6.03], [8.323, 10.082, 7.061], [3.639, 3.759, 11.7], [3.412, 5.921, 12.874], [5.176, 6.732, 6.096], [1.083, 5.178, 8.682], [6.45, 5.825, 8.214], [5.37, 0.556, 8.243], [5.614, 4.267, 18.738], [5.647, 5.125, 20.748], [7.311, 4.019, 22.655], [6.009, 1.124, 16.984], [4.113, 1.869, 17.226], [9.095, 5.539, 20.769], [7.312, 7.8, 24.034], [0.316, 6.553, 22.453], [3.811, 4.024, 22.665], [5.562, 5.135, 22.938], [3.81, 7.802, 24.04], [8.406, 7.947, 19.346], [5.562, -0.109, 22.947], [0.312, 4.024, 22.664], [9.061, 1.254, 24.427], [5.038, 3.715, 16.911], [2.06, 1.258, 24.434], [3.811, 2.554, 24.058], [5.562, 1.256, 24.425], [0.466, 6.318, 20.196], [7.947, 1.709, 17.522], [1.779, 2.328, 20.321], [2.062, 8.951, 24.471], [2.061, 3.703, 24.478], [0.624, 4.743, 15.629], [8.348, 10.278, 17.52], [9.058, 3.699, 24.476], [0.314, 9.278, 22.655], [3.804, 1.305, 22.471], [5.67, 7.702, 20.48], [2.06, 6.508, 24.418], [2.05, -0.129, 20.736], [7.31, 1.301, 22.469], [0.89, 1.98, 15.018], [0.662, 4.93, 18.753], [2.201, 2.996, 17.379], [0.713, 7.611, 18.573], [7.304, 6.553, 20.258], [3.509, 0.272, 18.524], [3.799, 6.554, 22.454], [9.508, 8.676, 17.879], [0.313, 7.801, 24.039], [5.564, 8.947, 24.466], [2.062, -0.103, 22.952], [7.312, 9.274, 22.648], [0.562, 10.124, 18.446], [9.196, 7.612, 16.338], [3.81, 9.278, 22.655], [2.171, 9.031, 19.152], [0.311, 2.554, 24.059], [3.715, 1.147, 20.402], [9.063, 6.504, 24.406], [0.276, 0.966, 19.922], [9.061, 5.134, 22.938], [2.061, 5.141, 22.943], [3.947, 6.725, 20.326], [5.367, 0.198, 20.788], [5.564, 3.7, 24.477], [4.212, 2.759, 19.335], [2.128, 7.7, 20.639], [5.56, 6.507, 24.405], [0.313, 1.306, 22.472], [7.311, 2.552, 24.055], [2.096, 5.209, 20.851], [9.15, 0.296, 20.755], [9.06, 8.944, 24.464], [3.773, 5.293, 18.855], [0.21, 3.071, 16.472], [9.063, -0.109, 22.948], [7.041, 2.792, 19.006], [7.31, 6.547, 22.451], [2.272, 3.877, 19.244], [2.69, 3.18, 14.419], [4.629, 7.099, 14.945], [1.76, 10.328, 13.663], [8.346, 2.645, 20.791], [5.894, 4.628, 12.456], [5.91, 0.923, 14.283], [3.722, 7.946, 18.586], [3.627, 1.328, 15.444], [6.804, 5.824, 18.398], [3.991, 1.386, 12.765], [9.862, 2.117, 18.47], [6.895, 6.245, 15.605], [8.687, 2.768, 16.088], [5.989, 9.435, 18.669], [2.478, 6.246, 16.738], [10.267, 6.705, 14.015]]}, "run_times": ["melt and quench of 2 cells with the learned potential PET-MAD, 64 runs (160 atoms): 2,989 to 5,808 s each on 4 vCPUs (AMD EPYC, Intel Xeon).", "r²SCAN relaxation, 128 runs (160 atoms): 133 to 1,210 s each on 16 vCPUs (AMD EPYC, Intel Xeon).", "HSE06 single point, 4 runs (160 atoms): 426 to 1,100 s each on 16 vCPUs (AMD EPYC, Intel Xeon)."]}